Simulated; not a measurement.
{"material": "amorphous SiO₂/largely crystalline HfO₂ with an oxide layer of 75% B and 25% Tm", "family": "dipole layers between amorphous silica and largely crystalline hafnia", "design": {"dopant": "Tm", "codopant": "B", "share": 75}, "added_cations_1e14_per_cm2": {"B": 5.44, "Tm": 1.81}, "method": "Learned potentials made this structure. NEP89 quenched the two films, and PET-MAD relaxed them, and then, with every mass set to 25 u, melted the middle of the stack at 5000 K, held it at 3200 K for 4.5 ps, cooled it to 1400 K in 9 ps and then to 100 K, and relaxed it. r²SCAN in our DFT code at 500 eV (PAW, Γ point, dipole correction) then relaxed it for up to 12 steps, towards 0.12 eV/Å. Atoms tagged 0 stayed where the potentials put them, and those tagged 2 moved as one body. The undoped stacks' and crystalline oxides' values were calculated beforehand in our DFT code, with the same PAW files. A threshold shift is the vacuum step of a blank, which is the same stack with a layer of HfO₂, less this stack's. The learned potential is poor for open 4f shells, so it melted Lu in place of Tm, and only the DFT relaxation tells the two apart. There Tm is trivalent, with its 4f electrons held in the core, so their levels are left out of the gap.", "check_against_measurements": "This method missed its check: for six elements, differences between mean shifts were 0.32 V off, where 0.25 was allowed and predicting no change gives 0.44. That supports a large change's direction, and not its size. The other quantities are unchecked. No measured shift was compared for B. No measured shift was compared for Tm.", "limits": "There is no silicon channel, gate metal or fixed charge, and the layer was put at the interface by hand. The potentials have no explicit long-range electrostatics. PET-MAD's energies favour large dipoles more than r²SCAN's do, so it probably exaggerates differences between layers. The slab's free faces can set its gap. The melt's height is fixed by an assumed volume for each oxide, which the added thickness mostly repeats.", "note": "This is one small glass. Its step scatters from glass to glass by 0.6 to 1.2 V, depending on the layer, so only the mean of many is a prediction. A state's shares are as our DFT code divides it among the atoms, and another division would give other shares.", "caution": "Some of these results are doubtful; see the notes after them.", "zero_of_the_shifts": "The blank only adds HfO₂ to HfO₂, which should shift nothing, yet its vacuum step lies 0.26 ± 0.05 V from that of the stack with no layer, for an unknown cause. So the zero of these shifts is unsure by about that much, and those from the blank were mostly more negative than the measured ones. This layer's mean shift is negative from the blank and positive from the stack with no layer, so the calculation doesn't show which way it moves a threshold.", "threshold_shift_of_all_cells_V": {"mean": -0.228, "standard_error": 0.086, "cells": 127, "mean_from_the_stack_with_no_layer": 0.036}, "r2SCAN": {"vacuum_step_hafnia_less_silica_eV": -1.429, "slab_gap_eV": 4.136, "highest_filled_state_shares": {"O": 0.94, "Si": 0.02, "Hf": 0.01, "Tm": 0.01, "B": 0.03}, "lowest_empty_state_shares": {"O": 0.39, "Si": 0.0, "Hf": 0.61, "Tm": 0.0, "B": 0.0}, "threshold_shift_V": -0.16, "largest_force_left_eV_per_angstrom": 0.041, "dopants": {"B": {"effective_coordination_number": 2.96, "oxygen_bond_angstrom": 1.375, "share_of_its_oxygens_on_Si": 0.38, "share_of_its_oxygens_on_Hf": 0.38}, "Tm": {"effective_coordination_number": 4.85, "oxygen_bond_angstrom": 2.18, "share_of_its_oxygens_on_Si": 0.33, "share_of_its_oxygens_on_Hf": 0.56}}, "Si_O_Si_bridges": 42, "oxygens_on_one_Si": 12, "O_O_bonds": 0}, "structure_from_the_learned_potentials": {"cell_angstrom": [10.5, 10.5, 29.0], "elements": "O Si O O Si O O O O O O O Si Si O O Si Si O O Si O O O O O O Si Si O Si Si O Si Si Si O Si O O O Si Si O O O O O Si Si O O Si Si O O O O O O Si O O O O Si O O O O Si O O O O Hf O O Hf O O O O O O O Hf O O O O O O Hf O O O O Hf O O O Hf Hf O O Hf Hf O O O O O O O O Hf O Hf O Hf Hf O Hf O Hf O Hf O Hf Hf O Hf O O Hf O Hf Hf O O Hf O Hf Tm B O O B O O O O O B B O O O O B O Tm B", "tags": "11101010001001110000010010011111101100010101111100010010000101001011001012222211221111222121212211221211112221111112122212222121211121212221121111111111111111111111", "positions_angstrom": [[2.091, 5.484, 10.113], [8.886, 2.294, 16.395], [0.248, 1.12, 10.516], [10.174, 3.996, 5.356], [4.847, 0.611, 11.146], [6.128, 1.006, 5.834], [5.361, 1.65, 10.023], [4.032, 7.667, 8.458], [0.287, 7.834, 7.672], [8.171, 8.088, 8.022], [7.452, 1.734, 16.932], [9.475, 1.37, 5.748], [5.433, 10.312, 6.729], [2.933, 4.173, 9.618], [9.852, 9.019, 9.998], [8.945, 0.068, 12.065], [9.619, 8.668, 8.422], [2.504, 10.096, 6.99], [2.319, 4.42, 5.735], [2.261, 8.677, 6.188], [0.765, 8.012, 6.128], [6.903, 6.702, 10.072], [1.303, 0.606, 6.617], [10.314, 9.224, 5.517], [7.327, 8.686, 11.474], [5.412, 8.695, 6.411], [7.575, 3.194, 5.658], [1.98, 6.679, 11.198], [4.234, 6.847, 13.178], [4.073, 3.937, 10.776], [6.812, 7.141, 11.621], [7.504, 10.279, 11.427], [10.081, 3.844, 9.905], [4.936, 7.294, 7.154], [3.905, 3.111, 12.168], [0.545, 2.731, 10.621], [6.409, 2.52, 7.961], [6.594, 1.3, 9.022], [6.242, 6.45, 7.601], [1.958, 2.888, 9.815], [8.523, 5.543, 8.58], [10.225, 10.202, 11.109], [10.264, 0.127, 6.401], [7.714, 0.651, 9.999], [2.656, 3.574, 13.071], [8.761, 3.45, 15.288], [0.517, 3.158, 12.186], [5.214, 7.075, 11.931], [9.132, 2.937, 6.065], [0.816, 5.0, 5.989], [6.099, 10.469, 8.211], [2.462, 8.016, 10.472], [6.217, 2.586, 6.335], [9.75, 4.507, 8.454], [0.501, 6.97, 11.804], [9.269, 3.171, 7.669], [0.504, 5.069, 7.587], [4.152, 6.164, 6.277], [0.719, 6.55, 5.424], [4.35, 9.73, 10.458], [3.755, 4.588, 6.508], [2.834, 6.384, 12.535], [2.544, 9.824, 8.582], [3.454, 4.271, 8.071], [3.788, 1.489, 12.0], [7.463, 6.754, 8.593], [6.137, 0.334, 12.11], [0.804, 4.2, 14.352], [3.888, 0.28, 6.588], [4.923, 3.544, 6.009], [3.419, 8.804, 9.484], [9.679, 10.195, 7.864], [5.854, 9.388, 16.462], [2.848, 2.575, 21.624], [0.123, 2.567, 21.818], [4.252, 7.816, 22.114], [2.881, 0.818, 23.575], [8.132, 0.819, 23.575], [2.634, 5.719, 19.298], [4.175, 8.261, 13.947], [0.116, 6.063, 21.823], [8.126, 4.318, 23.589], [9.432, 4.349, 20.046], [9.199, 8.881, 17.883], [3.669, 7.822, 16.631], [4.066, 4.284, 19.96], [9.499, 4.314, 22.114], [2.876, 4.315, 23.584], [0.442, 0.812, 23.633], [4.22, 3.576, 15.485], [2.84, 6.061, 21.626], [1.743, 5.722, 17.455], [8.09, 6.061, 21.628], [10.401, 2.72, 19.407], [8.099, 2.577, 21.628], [0.123, 9.562, 21.815], [3.867, 0.776, 20.093], [1.955, 7.605, 19.183], [1.59, 2.566, 23.206], [8.129, 7.814, 23.579], [4.531, 1.118, 15.578], [5.688, 7.821, 23.644], [4.048, 9.449, 15.475], [1.225, 0.647, 16.759], [4.271, 8.25, 19.909], [6.928, 7.469, 18.972], [4.252, 4.318, 22.113], [6.841, 2.569, 23.211], [5.369, 9.566, 21.822], [9.332, 7.843, 19.952], [9.415, 0.863, 19.889], [1.57, 3.918, 19.492], [6.517, 10.238, 18.928], [6.858, 4.476, 18.936], [4.609, 5.619, 14.232], [0.438, 7.815, 23.638], [8.059, 5.843, 19.512], [5.692, 0.818, 23.636], [9.504, 7.812, 22.111], [5.685, 4.318, 23.642], [5.756, 0.767, 17.391], [4.258, 0.819, 22.11], [2.877, 7.814, 23.581], [6.836, 6.067, 23.214], [5.374, 2.57, 21.821], [5.427, 4.474, 17.642], [5.366, 6.069, 21.827], [2.76, 9.592, 19.481], [2.847, 9.565, 21.625], [5.236, 8.114, 18.167], [8.295, 9.719, 19.494], [6.447, 5.099, 16.173], [1.589, 9.562, 23.206], [1.263, 9.564, 18.039], [8.099, 9.565, 21.626], [3.192, 2.527, 19.468], [0.435, 4.313, 23.64], [9.509, 0.814, 22.108], [6.839, 9.566, 23.208], [3.956, 10.036, 17.893], [4.441, 6.113, 18.256], [1.585, 6.062, 23.21], [0.675, 7.106, 15.492], [1.741, 7.787, 17.038], [0.084, 4.922, 16.136], [0.23, 8.116, 12.53], [7.507, 6.202, 12.692], [9.131, 6.227, 15.067], [1.274, 3.662, 13.235], [9.454, 6.434, 18.053], [9.791, 3.14, 17.562], [1.53, 1.499, 18.722], [9.968, 8.018, 13.653], [5.105, 3.525, 13.233], [10.05, 7.152, 14.693], [3.713, 2.247, 15.699], [2.432, 2.117, 16.085], [0.68, 9.357, 12.117], [2.054, 9.705, 15.635], [4.682, 2.497, 17.987], [4.554, 4.247, 14.304], [9.919, 1.06, 16.124], [7.559, 5.022, 14.429], [9.43, 7.71, 18.512]]}, "structure_after_r2SCAN": {"cell_angstrom": [10.5, 10.5, 29.0], "elements": "O Si O O Si O O O O O O O Si Si O O Si Si O O Si O O O O O O Si Si O Si Si O Si Si Si O Si O O O Si Si O O O O O Si Si O O Si Si O O O O O O Si O O O O Si O O O O Si O O O O Hf O O Hf O O O O O O O Hf O O O O O O Hf O O O O Hf O O O Hf Hf O O Hf Hf O O O O O O O O Hf O Hf O Hf Hf O Hf O Hf O Hf O Hf Hf O Hf O O Hf O Hf Hf O O Hf O Hf Tm B O O B O O O O O B B O O O O B O Tm B", "tags": "11101010001001110000010010011111101100010101111100010010000101001011001012222211221111222121212211221211112221111112122212222121211121212221121111111111111111111111", "positions_angstrom": [[2.09, 5.48, 10.125], [9.018, 2.36, 16.28], [0.255, 1.141, 10.514], [10.174, 3.996, 5.356], [4.852, 0.622, 11.147], [6.128, 1.006, 5.834], [5.356, 1.646, 10.01], [4.032, 7.667, 8.458], [0.287, 7.834, 7.672], [8.171, 8.088, 8.022], [7.586, 1.828, 16.84], [9.475, 1.37, 5.748], [5.433, 10.312, 6.729], [2.943, 4.183, 9.613], [9.842, 9.035, 9.997], [8.953, 0.088, 12.06], [9.619, 8.668, 8.422], [2.504, 10.096, 6.99], [2.319, 4.42, 5.735], [2.261, 8.677, 6.188], [0.765, 8.012, 6.128], [6.874, 6.716, 10.048], [1.303, 0.606, 6.617], [10.314, 9.224, 5.517], [7.312, 8.729, 11.418], [5.412, 8.695, 6.411], [7.575, 3.194, 5.658], [1.971, 6.695, 11.186], [4.239, 6.902, 13.132], [4.118, 3.96, 10.733], [6.812, 7.19, 11.576], [7.515, 10.314, 11.41], [10.092, 3.853, 9.905], [4.936, 7.294, 7.154], [3.97, 3.158, 12.137], [0.566, 2.746, 10.614], [6.409, 2.52, 7.961], [6.594, 1.3, 9.022], [6.242, 6.45, 7.601], [1.976, 2.894, 9.806], [8.523, 5.543, 8.58], [10.231, 10.223, 11.096], [10.264, 0.127, 6.401], [7.73, 0.693, 9.994], [2.722, 3.632, 13.025], [8.889, 3.469, 15.139], [0.571, 3.183, 12.175], [5.225, 7.08, 11.888], [9.132, 2.937, 6.065], [0.816, 5.0, 5.989], [6.099, 10.469, 8.211], [2.455, 8.023, 10.455], [6.217, 2.586, 6.335], [9.75, 4.507, 8.454], [0.49, 7.0, 11.775], [9.269, 3.171, 7.669], [0.504, 5.069, 7.587], [4.152, 6.164, 6.277], [0.719, 6.55, 5.424], [4.346, 9.739, 10.47], [3.755, 4.588, 6.508], [2.827, 6.432, 12.526], [2.544, 9.824, 8.582], [3.454, 4.271, 8.071], [3.828, 1.532, 12.009], [7.463, 6.754, 8.593], [6.152, 0.365, 12.107], [0.89, 4.332, 14.28], [3.888, 0.28, 6.588], [4.923, 3.544, 6.009], [3.423, 8.809, 9.483], [9.679, 10.195, 7.864], [5.979, 9.468, 16.311], [3.041, 2.702, 21.462], [0.316, 2.694, 21.656], [4.445, 7.943, 21.952], [3.074, 0.945, 23.413], [8.325, 0.946, 23.413], [2.823, 5.832, 19.128], [4.208, 8.344, 13.841], [0.309, 6.19, 21.661], [8.319, 4.445, 23.428], [9.629, 4.483, 19.892], [9.35, 8.987, 17.715], [3.784, 7.933, 16.526], [4.256, 4.386, 19.791], [9.692, 4.441, 21.952], [3.069, 4.442, 23.422], [0.635, 0.939, 23.472], [4.306, 3.647, 15.414], [3.033, 6.188, 21.465], [1.917, 5.831, 17.307], [8.283, 6.188, 21.466], [10.574, 2.843, 19.264], [8.292, 2.704, 21.466], [0.316, 9.689, 21.653], [4.047, 0.891, 19.938], [2.123, 7.7, 19.046], [1.783, 2.693, 23.044], [8.322, 7.941, 23.417], [4.658, 1.204, 15.447], [5.881, 7.948, 23.482], [4.15, 9.547, 15.359], [1.335, 0.721, 16.649], [4.456, 8.335, 19.747], [7.103, 7.543, 18.796], [4.445, 4.445, 21.952], [7.034, 2.696, 23.049], [5.562, 9.693, 21.66], [9.499, 7.972, 19.793], [9.598, 0.986, 19.732], [1.748, 4.043, 19.348], [6.679, 10.314, 18.778], [7.05, 4.562, 18.806], [4.624, 5.702, 14.199], [0.631, 7.942, 23.477], [8.236, 5.945, 19.364], [5.885, 0.945, 23.474], [9.697, 7.939, 21.949], [5.878, 4.445, 23.481], [5.897, 0.841, 17.254], [4.451, 0.946, 21.948], [3.07, 7.941, 23.419], [7.029, 6.194, 23.052], [5.566, 2.697, 21.659], [5.596, 4.529, 17.539], [5.559, 6.196, 21.666], [2.958, 9.687, 19.335], [3.04, 9.692, 21.464], [5.414, 8.186, 17.992], [8.471, 9.853, 19.329], [6.577, 5.112, 16.03], [1.782, 9.689, 23.044], [1.417, 9.668, 17.957], [8.292, 9.692, 21.465], [3.352, 2.631, 19.316], [0.628, 4.44, 23.478], [9.702, 0.941, 21.947], [7.032, 9.693, 23.046], [4.102, 10.149, 17.74], [4.633, 6.197, 18.081], [1.778, 6.189, 23.048], [0.671, 7.232, 15.445], [1.852, 7.894, 16.917], [0.174, 5.046, 16.075], [0.228, 8.154, 12.487], [7.573, 6.274, 12.609], [9.164, 6.262, 14.993], [1.344, 3.733, 13.19], [9.641, 6.544, 17.912], [9.917, 3.235, 17.427], [1.683, 1.628, 18.575], [9.951, 8.084, 13.598], [5.179, 3.625, 13.17], [10.047, 7.228, 14.644], [3.826, 2.314, 15.593], [2.543, 2.163, 15.961], [0.706, 9.392, 12.087], [2.152, 9.774, 15.537], [4.83, 2.573, 17.843], [4.621, 4.335, 14.251], [10.02, 1.106, 16.025], [7.659, 4.999, 14.266], [9.587, 7.828, 18.362]]}, "notes_on_the_results": {"known_limit": "Where our DFT code holds a lanthanide's 4f shell in the core, it uses pslibrary's PAW files with an added f projector. That projector was set by agreement with VASP, so a repeat in VASP isn't wholly independent. "}, "run_times": ["melt and quench of 2 cells with the learned potential PET-MAD, 64 runs (164 atoms): 2,099 to 4,952 s each on 4 vCPUs (AMD EPYC, Intel Xeon).", "r²SCAN relaxation in our DFT code, 128 runs (164 atoms): 104 to 811 s each on 16 vCPUs (AMD EPYC, Intel Xeon).", "HSE06 single point in our DFT code, 4 runs (164 atoms): 453 to 1,046 s each on 16 vCPUs (AMD EPYC, Intel Xeon)."]}